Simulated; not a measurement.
{"formula": "TiCr4Al", "space_group": "F-43m", "property": "relaxed structure and formation energy", "method": {"name": "r²SCAN", "program": "dft", "known_error": "On alloys and other crystals with few anions or none in our tests, it missed measured formation enthalpies by 0.05 eV per atom and volumes by 1.5% on average. Its competing phases and elements may have used any of our builds. Put on one zero, their energies agreed within 0.13 meV per atom in nine of ten, but about one magnetic run in fifty ended in another state."}, "notes": ["A learned potential took the relaxation's first steps, and DFT finished it. No distortion of lower symmetry was looked for, except any that an order of spins or orbitals brings, so the crystal may be unstable against one.", "The hull is built from a list of measured and predicted phases of these elements, in the same method. Most of those were relaxed by a learned potential and then loosely by DFT, which in a few left the potential's cell as it was.", "In our tests the cohesive energies of 22 transition metals missed by 0.4 eV per atom on average, and a compound carries its elements' errors in proportion.", "The states at the Fermi level are averaged over about 0.1 eV.", "The formation energy is relative to ω-Ti (lower in r²SCAN than its usual form), antiferromagnetic bcc Cr and fcc Al.", "Our list of phases has no other structure of this formula, so none was compared.", "r²SCAN puts the magnetic metals Cr, Fe and Co too low in energy beside many of their compounds, so one that has been made can seem unstable, most of all where that element is among its competing phases. In our tests, the formation energies of CoSb, Co₂P, Zr₂Co, HfCo₂, FeGe, FeSi and Cr₃Si lay about 0.1 to 0.2 eV per atom above measured ones, but those of Pt's alloys with Cr or Fe (CrPt₃, FePt, FePt₃ and Fe₃Pt) lay about as far below."], "structure": {"cell": {"a": 6.766}, "sites": [["Ti", "4a", 0, 0, 0], ["Cr", "16e", 0.6242, 0.6242, 0.6242], ["Al", "4c", 0.25, 0.25, 0.25]], "relaxed_in": "r²SCAN", "before_relaxation": {"source": "a calculated one from the Alexandria database", "space_group": "F-43m", "cell": {"a": 6.811}, "sites": [["Ti", "4a", 0, 0, 0], ["Cr", "16e", 0.6243, 0.6243, 0.6243], ["Al", "4c", 0.25, 0.25, 0.25]]}}, "values": {"formation_energy_eV_per_atom": 0.121, "energy_above_hull_meV_per_atom": 271, "cohesive_energy_eV_per_atom": 3.58, "band_gap_eV": 0.0, "states_at_fermi_level_per_eV_per_atom": 0.79, "unenhanced_sommerfeld_coefficient_mJ_per_K2_per_mol_of_atoms": 1.86, "density_g_per_cm3": 6.06, "volume_Å3_per_atom": 12.91, "magnetic_order": "none", "dimensions_of_bonding": 3, "is_polar": false, "nearest_neighbours_Å": {"Cr–Cr": 2.38, "Cr–Al": 2.8, "Ti–Cr": 2.81}, "neighbours": {"Ti": "12 Cr at 2.81 Å and 4 Al at 2.93 Å", "Cr": "6 Cr (3 at 2.38 and 3 at 2.41 Å), 3 Al at 2.80 Å and 3 Ti at 2.81 Å [icosahedron]", "Al": "12 Cr at 2.80 Å and 4 Ti at 2.93 Å"}, "lowest_mixture_of_other_formulas": [{"formula": "Ti3Cr3Al2", "space_group": "R3m", "share_of_atoms": 0.444, "formation_energy_eV_per_atom": -0.266, "structure_is_from": "our own calculations"}, {"formula": "Cr4Al", "space_group": "I4/m", "share_of_atoms": 0.278, "formation_energy_eV_per_atom": -0.113, "structure_is_from": "Alexandria"}, {"formula": "Cr", "share_of_atoms": 0.278}], "energy_above_that_mixture_meV_per_atom": 271}, "notes_on_the_results": {"notes": ["No lower state came from starting with parallel or opposed spins."]}, "run_times": {"relaxation_and_ground_state": ["The learned potential PET-OMat, first guess at the structure, which DFT may not use (6 atoms): 8 s on 4 vCPUs (AMD EPYC).", "r²SCAN single point, 21 runs: from 5 s (6 atoms, 8×8×8 k-mesh, light settings) to 48 s (12 atoms, 256 k-points, spin-polarised, light settings) on 4 vCPUs (AMD EPYC), summing to 7.1 min.", "r²SCAN single point, 2 runs (12 atoms, 256 k-points, spin-polarised, light settings): 11 to 12 s each on 16 vCPUs (AMD EPYC).", "r²SCAN relaxation, 2 runs (6 atoms, 8×8×8 k-mesh): 8 s (4 steps) and 20 s (6 steps) on 4 vCPUs (AMD EPYC).", "r²SCAN relaxation, 5 runs: from 17 s (12 atoms, 256 k-points, 6 steps) to 68 s (12 atoms, 216 k-points, spin-polarised, 10 steps) on 16 vCPUs (AMD EPYC), summing to 3.0 min.", "r²SCAN single point with band energies (6 atoms, 8×8×8 k-mesh, bands at 108 k-points): 13 s on 4 vCPUs (AMD EPYC).", "Together these used 86 vCPU-minutes."]}}